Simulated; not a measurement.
{"formula": "Ti2VSe6", "space_group": "C2/m", "property": "relaxed structure and formation energy", "method": {"name": "r²SCAN+rVV10", "program": "dft", "known_error": "On layered crystals in our tests, it missed measured formation enthalpies by 0.08 eV per atom and volumes by 1.9% on average. Its competing phases and elements may have used any of our builds. Put on one zero, their energies agreed within 0.13 meV per atom in nine of ten, but about one magnetic run in fifty ended in another state."}, "notes": ["A learned potential took the relaxation's first steps, and DFT finished it. No distortion of lower symmetry was looked for, except any that an order of spins or orbitals brings, so the crystal may be unstable against one.", "The hull is built from a list of measured and predicted phases of these elements, in the same method. Most of those were relaxed by a learned potential and then loosely by DFT, which in a few left the potential's cell as it was.", "In our tests the cohesive energies of 22 transition metals missed by 0.4 eV per atom on average, and a compound carries its elements' errors in proportion.", "The states at the Fermi level are averaged over about 0.1 eV.", "A label such as Se1 counts that element's sites, in the structure's order.", "The formation energy is relative to ω-Ti (lower in r²SCAN+rVV10 than its usual form), bcc V and trigonal Se.", "Our list of phases has no other structure of this formula, so none was compared.", "Without a U, r²SCAN+rVV10 can turn an insulating sulfide or selenide with moments into a metal, as r²SCAN did GaV₄S₈ in our tests, though most such metals had no gap in HSE06 either.", "r²SCAN+rVV10 can give a metal moments that are too large, or that the real one lacks, and can choose the wrong order."], "caution": "Some of these results are doubtful; see the notes after them.", "structure": {"cell": {"a": 16.166, "b": 3.479, "c": 7.48, "beta": 108.93}, "sites": [["Ti", "4i", 0.3361, 0, 0.6713], ["V", "2a", 0, 0, 0], ["Se", "4i", 0.1649, 0, 0.0843], ["Se", "4i", 0.1681, 0, 0.5798], ["Se", "4i", 0.5001, 0, 0.7569]], "relaxed_in": "r²SCAN+rVV10", "before_relaxation": {"source": "a calculated one from the Alexandria database", "space_group": "C2/m", "cell": {"a": 17.112, "b": 3.473, "c": 7.929, "beta": 113.56}, "sites": [["Ti", "4i", 0.3354, 0, 0.6707], ["V", "2a", 0, 0, 0], ["Se", "4i", 0.1593, 0, 0.0899], ["Se", "4i", 0.1722, 0, 0.5725], ["Se", "4i", 0.496, 0, 0.7659]]}}, "values": {"formation_energy_eV_per_atom": -1.135, "energy_above_hull_meV_per_atom": 20, "cohesive_energy_eV_per_atom": 4.58, "band_gap_eV": 0.0, "states_at_fermi_level_per_eV_per_atom": 0.3, "unenhanced_sommerfeld_coefficient_mJ_per_K2_per_mol_of_atoms": 0.71, "density_g_per_cm3": 5.18, "volume_Å3_per_atom": 22.11, "magnetic_order": "antiferromagnetic", "kind_of_order_is_decided_in_this_method": false, "net_moment_μB_per_formula_unit": 0.0, "dimensions_of_bonding": 2, "is_polar": false, "nearest_neighbours_Å": {"Ti–Se": 2.52, "V–Se": 2.52}, "neighbours": {"Ti": "6 Se at 2.52 to 2.58 Å [TiSe₆ octahedron, angles 86 to 94°]", "V": "6 Se (4 at 2.52 and 2 at 2.53 Å) [VSe₆ octahedron, angles 86 to 94°]", "Se1": "2 Ti at 2.53 Å and 1 V at 2.53 Å", "Se2": "3 Ti (2 at 2.54 and 1 at 2.58 Å)", "Se3": "1 Ti at 2.52 Å and 2 V at 2.52 Å"}, "shortest_distances_of_other_pairs_Å": {"Ti–V": 3.44, "Ti–Ti": 3.48, "V–V": 3.48}, "lowest_mixture_of_other_formulas": [{"formula": "TiSe2", "space_group": "P-3m1", "share_of_atoms": 0.667, "formation_energy_eV_per_atom": -1.304, "structure_is_from": "the Materials Project"}, {"formula": "V5Se8", "space_group": "C2/m", "share_of_atoms": 0.249, "formation_energy_eV_per_atom": -0.987, "structure_is_from": "the Materials Project"}, {"formula": "V2Se9", "space_group": "C2/c", "share_of_atoms": 0.084, "formation_energy_eV_per_atom": -0.471, "structure_is_from": "the Materials Project"}], "energy_above_that_mixture_meV_per_atom": 20}, "notes_on_the_results": {"notes": ["Through its 6 Se, Ti shares edges with 4 Ti and 2 V. Through its 6 Se, V shares edges with 4 Ti and 2 V.", "The strongest bonds, judged by their lengths, form layers, and the shortest contact between those is Se–Se at 3.79 Å.", "The magnetic order is undecided, since the lowest states are too close to rank with confidence."]}, "run_times": {"relaxation_and_ground_state": ["The learned potential PET-OMat, first guess at the structure, which DFT may not use (9 atoms): 9 s on 4 vCPUs (Intel Xeon).", "r²SCAN+rVV10 single point, 2 runs (9 atoms): 14 s (160 k-points, light settings) and 17 s (60 k-points, spin-polarised) on 4 vCPUs (AMD EPYC).", "r²SCAN+rVV10 single point, 16 runs (spin-polarised, light settings): from 9 s (9 atoms, 192 k-points) to 1.7 min (36 atoms, 60 k-points) on 16 vCPUs, summing to 7.0 min.", "r²SCAN+rVV10 relaxation, 7 runs (spin-polarised): from 33 s (9 atoms, 192 k-points, 8 steps) to 87 s (18 atoms, 320 k-points, 4 steps) on 16 vCPUs (AMD EPYC), summing to 5.9 min.", "r²SCAN+rVV10 single point with band energies (18 atoms, 320 k-points, bands at 191 k-points, spin-polarised): 90 s on 16 vCPUs (AMD EPYC).", "Together these used 3.9 vCPU-hours."]}}